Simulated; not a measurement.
{"formula": "CuPO4", "space_group": "P2_1/c", "property": "Bader charges", "method": {"name": "r²SCAN, with Bader's analysis of the density", "program": "our DFT code", "known_error": "In our tests on over 100 crystals, our DFT code's and VASP's mean charges of an element differed by 0.01 e in the median, and by about 0.3 e at most, in perchlorates, where our DFT code's match a calculation with all the electrons."}, "notes": ["A Bader charge is not an oxidation state: in a salt it's usually smaller, and in an alloy it also counts how the atoms share the space.", "Our own script averages the atoms' charges, and gives any maximum of the density on a bond between two like atoms of a non-metal or metalloid to those atoms."], "caution": "The crystal's structure or ground state is in some doubt; see the notes after the results.", "structure": {"cell": {"a": 4.644, "b": 8.533, "c": 7.673, "beta": 117.66}, "sites": [["Cu", "2a", 0, 0, 0], ["Cu", "2d", 0.5, 0, 0.5], ["P", "4e", 0.1395, 0.1775, 0.6878], ["O", "4e", 0.1322, 0.1408, 0.2069], ["O", "4e", 0.1742, 0.6263, 0.9908], ["O", "4e", 0.2056, 0.1122, 0.889], ["O", "4e", 0.4451, 0.1377, 0.6651]], "relaxed_in": "r²SCAN", "starting_structure": "a calculated one from the Materials Project"}, "values": {"mean_charges_e": {"Cu": 1.45, "P": 3.87, "O": -1.33}, "mean_basin_volumes_Å3": {"Cu": 9.0, "P": 2.8, "O": 13.9}}, "ground_state": {"method": "r²SCAN", "program": "our DFT code", "energy_above_hull_meV_per_atom": 89, "magnetic_order": "none"}, "notes_on_the_results": {"notes": ["The remaining notes are on the crystal's structure and ground state.", "Another structure of this formula, one built by analogy with a form of AuPO₄, in space group C2/c, lies 15 meV per atom below the crystal.", "In r²SCAN, a gap as narrow as this crystal's is often half the real one, or less."]}, "run_times": {"this_property": ["Our DFT code, r²SCAN single point with Bader charges (24 atoms, 144 k-points): 21 s on 16 vCPUs (AMD EPYC)."]}}